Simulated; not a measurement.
{"formula": "Tl2ZrBr2Cl4", "space_group": "C2/m", "property": "refractive index and optical absorption", "method": {"name": "r²SCAN+rVV10 by independent particles, moved to HSE06's gap, without excitons, local fields, phonons or spin–orbit coupling", "program": "dft", "known_error": "In our tests on 54 crystals with direct gaps over 1.2 eV, it missed the refractive index measured below the gap by 3% on average, while Abbe numbers were about a quarter too high, and absorption near the edge was often only half the measured."}, "notes": ["If p, d or f levels of Tl form a band edge, spin–orbit coupling mixes them, which can brighten a weak or forbidden transition, though not one that parity forbids.", "The onsets share the error of HSE06's gap. In our tests on 150 semiconductors to which it gave 1 to 4 eV, HSE06 missed the measured gap by 0.3 eV on average, and was up to about 1 eV too narrow in ionic ones.", "In our tests on five halides of Tl or Pb, HSE06's gap with the coupling was 0.4 to 1.0 eV narrower than the measured one.", "Coordinates of k are in the reciprocal axes of the conventional cell.", "The remaining notes are on the crystal's structure and ground state.", "The gap of a halide in r²SCAN+rVV10 is typically 25 to 35% too narrow, by our tests."], "caution": "Some of these results are doubtful; see the notes after them.", "structure": {"cell": {"a": 12.656, "b": 7.02, "c": 7.097, "beta": 124.69}, "sites": [["Tl", "4i", 0.2464, 0, 0.7703], ["Zr", "2a", 0, 0, 0], ["Br", "4i", 0.2515, 0, 0.3029], ["Cl", "8j", 0.0235, 0.2466, 0.78]], "relaxed_in": "r²SCAN+rVV10", "starting_structure": "a calculated one from the Alexandria database"}, "values": {"refractive_index_at_long_wavelengths": 2.06, "electronic_permittivity": 4.25, "refractive_index_at_589_nm": 2.14, "birefringence_at_long_wavelengths": 0.007, "birefringence_at_589_nm": 0.009, "abbe_number": 19, "onset_of_direct_absorption_at_1_per_μm_eV": 4.14, "onset_above_band_gap_eV": 0.21, "onset_of_direct_absorption_at_10_per_μm_eV": 4.4, "direct_absorption_at_589_nm_per_μm": 0, "efficiency_of_an_ideal_solar_cell_0.5_μm_thick_by_direct_absorption_percent": 0.0}, "ground_state": {"method": "r²SCAN+rVV10", "program": "dft", "energy_above_hull_meV_per_atom": 2, "magnetic_order": "none"}, "notes_on_the_results": {"notes": ["Every transition is moved up by 0.72 eV, which makes the least direct gap 4.11 eV, as in HSE06. The band gap in HSE06 is 3.93 eV, and without phonons nothing is absorbed between the two.", "The transition across r²SCAN+rVV10's least direct gap, at a point near k = (0.26, 0.28, −0.24), is weak: its Kane energy 2|p|²/m is 0.05 eV, as a mean over polarisations. The first transition at that point whose mean Kane energy is 1 eV or more lies 0.46 eV higher.", "The polarisations' onsets lie close together: their spread, from where one reaches 1 per μm to where all do, is 0.03 eV.", "Up to 11 eV, the mean ε₂, smoothed by 0.1 eV, has peaks of 4.8 at 4.7 eV and 7.4 at 7.2 eV.", "Spin–orbit coupling, which is left out, narrows the least direct gap by 0.05 eV, and may move the onsets by as much."]}, "run_times": {"this_property": ["HSE06 single point with band energies (9 atoms, 3×3×3 k-mesh, bands at 7 k-points): 6 s on 16 vCPUs (AMD EPYC).", "r²SCAN+rVV10 single point with independent-particle optics (9 atoms, 72 k-points, 36-point k-mesh for the optics, 92 bands, k·p interpolation between the k-points): 63 s on 4 vCPUs (Intel Xeon).", "r²SCAN+rVV10 single point with independent-particle optics (9 atoms, 72 k-points, 1 k-point for the optics, 25 empty bands): 40 s on 4 vCPUs (Intel Xeon).", "Together these used 8.5 vCPU-minutes."]}}